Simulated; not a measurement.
{"formula": "CdBe2Se3", "space_group": "Fdd2", "property": "point defect", "of": {"defect": "interstitial Se"}, "method": {"name": "r²SCAN supercell at one k-point, searched from several starting structures in PBEsol, corrected for its size, and set against HSE06's band edges", "program": "VASP 6.6.1, with our DFT code for the band edges and the permittivity, and pydefect 0.10.1 for the correction"}, "notes": ["Charges from +2 to −2 were calculated, in a supercell of 72 atoms whose images lie 10.8 Å apart. There, at one mean-value k-point, away from Γ, VASP relaxed 16 defect structures with PBEsol, and then, with r²SCAN, the best at each charge that the defect held. A relaxation stops, often at its first step in the second functional, once it is predicted to gain under 4 meV more in the first or 8 meV in the second, and that gain is counted. One that runs out of steps may have up to 50 meV left. The size correction (after Kumagai and Oba) uses a static permittivity of 8.8 to 9.3 by axis.", "The remaining notes are on the crystal's structure and ground state.", "The gap in r²SCAN is typically 20 to 30% too narrow, by our tests."], "caution": "Some of these results are doubtful; see the notes after them.", "structure": {"cell": {"a": 7.817, "b": 23.376, "c": 10.769}, "sites": [["Cd", "16b", 0.0056, 0.172, 0], ["Be", "8a", 0, 0, 0.0007], ["Be", "8a", 0, 0, 0.4989], ["Be", "16b", 0.0016, 0.1649, 0.4972], ["Se", "16b", 0.0033, 0.2635, 0.1389], ["Se", "16b", 0.0268, 0.4243, 0.6218], ["Se", "16b", 0.0283, 0.082, 0.6102]], "relaxed_in": "r²SCAN", "starting_structure": "a calculated one from the Alexandria database"}, "values": {"host_band_gap_eV": 3.34, "stable_charges": [2, 1, 0, -2], "transition_levels": [{"charges": "+2/+1", "above_valence_band_eV": 0.3, "below_conduction_band_eV": 3.04}, {"charges": "+1/0", "above_valence_band_eV": 0.58, "below_conduction_band_eV": 2.76}, {"charges": "0/-2", "above_valence_band_eV": 2.46, "below_conduction_band_eV": 0.88}], "formation_energy_with_fermi_level_at_valence_band_top_eV": {"+2": 1.42, "+1": 1.72, "0": 2.3, "-2": 7.22}, "formation_energy_with_fermi_level_in_mid_gap_eV": 2.3, "growth_for_these_energies": {"favours_the_defect": "most", "chemical_potentials_from_elements_at_0_K_eV": {"Se": 0.0}, "in_equilibrium_with": ["the phases into which the crystal would decompose, in its place", "elemental Se"]}, "opposite_growth": {"chemical_potentials_from_elements_at_0_K_eV": {"Se": -1.53}, "in_equilibrium_with": ["the phases into which the crystal would decompose, in its place", "elemental Cd", "solid CdSe from the Materials Project"], "adds_to_formation_energy_eV": 1.53}, "unpaired_electrons": {"+2": 0, "+1": 1, "0": 0, "-2": 0}}, "ground_state": {"method": "r²SCAN", "program": "our DFT code", "energy_above_hull_meV_per_atom": 52, "magnetic_order": "none"}, "notes_on_the_results": {"notes": ["Aligned by the mean electrostatic potential, HSE06's valence-band top lies 0.31 eV below r²SCAN's, and its conduction-band bottom 0.11 eV above r²SCAN's, whose gap is 2.92 eV with the supercell's settings. Unless it is said below, a deep level stays put while those edges move, so its depth changes by that edge's shift.", "The level (0/−2) takes more than one electron at once (negative U), and there the charge −1 lies 0.15 eV higher with its hole self-trapped (and its self-interaction taken out).", "At a charge of −2, it has 2 Be at 2.15 Å and 2 Cd at 2.52 to 2.94 Å, and one Se atom has moved 0.9 Å away from it. At a charge of 0, it has 1 Be at 2.08 Å, 1 Se at 2.31 Å and 1 Cd at 2.76 Å, and one Se atom has moved 1.0 Å away from it. At a charge of +1, with one unpaired electron and 76% of the atoms' spin on three Se, it has 1 Be at 2.10 Å and 2 Se at 2.46 to 2.49 Å, and one Be atom has moved 0.9 Å away from it. At a charge of +2, it has 1 Be at 2.12 Å and 2 Se at 2.40 to 2.42 Å, and one Be atom has moved 1.1 Å away from it.", "These energies put the crystal 52 meV per atom above its competing phases of other formulas, so it is taken as level with them, which narrows the chemical potentials' range or fixes them.", "The following capture's numbers are only for information, and aren't settled, since one of its two states is never stable. At a charge of −1 the defect can capture an electron from the conduction-band bottom, which frees 1.03 eV. The atoms then move, by 8.7 amu^½ Å in mass-weighted distance, and give 0.71 eV to phonons, so the emission peaks at 0.32 eV. Of that relaxation, 0.08 eV is the correction for the cell's size, mostly for the ions' polarisation beyond it. The motion and its forces are only those within the cell. By the forces that set off that motion, the phonons' mean energy is 29 meV, and so the Huang–Rhys factor is 25. That makes the band 0.34 eV wide at half its height in the cold, and 0.47 eV at 300 K. The two states' parabolas cross 0.04 eV up, which is the classical barrier to capture without light. Any error in HSE06's gap passes into these energies. This capture is at the level (−1/−2), 2.31 eV above the valence-band top and 1.03 eV below the conduction-band bottom. That isn't among the levels above, since the state at a charge of −1 misses being stable by 0.15 eV where it comes nearest. In that state the hole traps itself. It is shared by two Se, which close from 2.86 to 2.71 Å and hold 32% and 26% of its orbital.", "That near the valence-band top, and at so high a charge, (+2/+1) may not lie in the gap at all, given the error of the correction for the cell's size.", "With the Fermi level at the valence-band top, the formation energy is 4.91 eV at a charge of −1. By these runs that charge is never stable.", "No growth is in equilibrium with so unstable a crystal. Its own atoms' chemical potentials are on average 0.05 eV higher than those that are used, and one element's may be many times that, which would shift the formation energies, but not the levels.", "The level (+2/+1) lies inside r²SCAN's own valence band, and would leave the gap if it moved with that edge to HSE06's. Each charge's spin was chosen at a k-point that splits degenerate levels, and in PBEsol unless another came close there, so a higher one may be the true one. Only its likeliest places were calculated, so a lower one may have been missed. Only the nearest neighbours are listed, so longer bonds may be left out. HSE06 often makes so wide a gap too narrow, by a few tenths of an eV or, in the widest, by over 2 eV, so levels may lie further from one edge or both than is given, and one just inside the true gap may be missed. The edges' error also passes into the formation energies of charged states, and of those with a shallow or localised carrier."], "on_the_method": {"known_error": "This sort of defect wasn't checked systematically, but donors' levels deeper than 0.1 eV were 0.4 eV from measured ones on average, and anion vacancies' 0.6 eV; formation energies were 0.5 eV off for Schottky and Frenkel pairs, nearly all in halides, and a like calculation of neutral oxygen vacancies was 0.8 eV off."}}, "run_times": {"this_property": ["Our DFT code, r²SCAN single point (24 atoms, 25 k-points): 26 s on 4 vCPUs (AMD EPYC).", "Our DFT code, HSE06 single point with band energies (24 atoms, 25 k-points, bands at 2 k-points): 4.1 min on 16 vCPUs (AMD EPYC).", "Our DFT code, r²SCAN single point with band energies (24 atoms, 48 k-points, bands at 4 k-points): 36 s on 4 vCPUs (AMD EPYC).", "Our DFT code, r²SCAN DFPT Γ-point phonons, permittivity and Born charges with their ground state (24 atoms, 32 k-points, further k-points of its own for the field's response): 3.4 min on 16 vCPUs (AMD EPYC).", "pydefect, finite-size charge corrections, 22 runs: 2 to 5 s each on 4 vCPUs, summing to 62 s.", "Its runs, timed or not, include those on the perfect crystal, and any on an element, but not those behind its hull of competing phases."]}}